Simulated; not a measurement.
{"step": "cyclo[C(CH2CH3)CH2CH2CHCH]* → EtCpH* + H*", "abbreviations": {"EtCpH": "1-ethylcyclopentadiene, C7H10"}, "face": "CoAl(110)", "about": "Part of a network of reactions for the thermal atomic layer deposition of CoAl on itself. The slab was cut from the crystal at rev-vdW-DF2's lattice (a = 2.839 Å), and is 6.2 Å thick, with its lowest 50% of atoms held and Al and Co outermost. It's the face that NiAl and RhAl have lowest in rev-vdW-DF2, and its surface energy is 5% above that of CoAl's own lowest, (210), at the middle of the film's range of chemical potentials. In rev-vdW-DF2's tests of this slab with Cl, CO and an adatom, a finer k-mesh than the energies' moved an energy of adsorption by up to 0.02 eV (0.8%), a wider cell (where the site was the same) by 0.006 eV (0.3%), and more held layers by 0.04 eV (1.9%), where the percentages are of those energies' mean size. The clean slab has no moment in rev-vdW-DF2, but r²SCAN+rVV10 has a magnetic state that is 41 meV an atom lower, which isn't used.", "method": "Plane-wave PAW DFT in our DFT code. rev-vdW-DF2 made the structures and vibrations, from starts that learned potentials proposed, and r²SCAN+rVV10, optB88-vdW and RPBE are single points on those structures. optB88-vdW is close kin to rev-vdW-DF2, so their agreement shows little, and RPBE has no dispersion, so it binds large fragments too weakly. A star marks what is adsorbed. Each fragment is alone in its cell on a clean face, where a film that grows is crowded and rough. Energies are electronic, with no zero-point energy unless they say so. The slab is Al32Co32, with its lowest 32 atoms held, in a cell of 0.91 nm² by 22.5 Å, with a dipole correction. Its k-mesh is 2×2 shifted for structures and 3×3 shifted for energies, which are extrapolated from a Gaussian smearing of 0.2 eV. Each energy had a search for lower electronic states. rev-vdW-DF2's also tested for a magnet, and the other methods have spin only where it found one. Wavenumbers are with the slab held still, so by the reduced mass the stretch of a bond to one of its atoms is too low, by up to about half where that atom is much the lighter. Reactants and products are each at their lowest found, and apart, from runs that aren't among those timed here. Atoms count as bonded within 1.22 times the sum of their covalent radii plus 0.1 Å, and hollows of different stacking aren't told apart.", "search": "The learned potential PET-MAD began 18 scans and 40 guesses with the bonds half made, and refined the lowest, which it also tried at 24 other places. Another learned potential climbed from 32 copies of the lowest tops. DFT tried 3 of the lowest paths, and a lower one may exist. Moves between sites and conformers are taken to be faster than the step. One calculator jumped between all these structures, which is the likely cause of any warning on its trajectory's energy.", "known_errors": ["Against 15 barriers of small molecules on Ru, Rh, Ir and NiAl, derived from measurements (three are those of functionals that match molecular beams, one of them RPBE), the mean absolute error was 0.41 eV (46% of the mean size) in rev-vdW-DF2, 0.50 (55%) in r²SCAN+rVV10, 0.35 (39%) in optB88-vdW and 0.16 (18%) in RPBE. On average rev-vdW-DF2 put the 7 from the gas 0.56 eV (77%) too low, the 5 splittings on the surface 0.29 eV (31%) too low and the 3 recombinations 0.28 eV (22%) too high. In rev-vdW-DF2, 29 differences between them of over 0.2 eV (0.87 on average) were 58% off, and 86% had the right sign. So rev-vdW-DF2 missed our pass mark (0.2 eV and 25%, with differences under 50% off and 85% right in sign). RPBE met it. Trends between faces are barely tested. No measured case had a halogen, a precursor or a large ligand, or was on Mo or a silicide.", "A random 162 steps were searched again on PET-MAD alone, about three times as hard and from another seed. In rev-vdW-DF2 its top was over 0.1 eV lower (about 14% of a typical barrier) in 24, and that much higher in 11. Only 10 of the lower ones were converged saddles that lead to the products, and those were at most 0.5 eV lower.", "As a test of the program alone, VASP made r²SCAN+rVV10 single points on the same structures for 1099 steps of smaller fragments without spin. Its barriers differed from our DFT code's by a mean 0.004 eV (0.6% of their mean size), and by at most 0.03."], "outcome": "The top is a saddle that was converged on DFT's forces, with a negative curvature along its mode. DFT relaxations from its two sides gave the structures before and after it. Those could stop at 0.05 eV/Å, so either may be a shelf and no true minimum.", "top_above_the_reactants_eV": {"rev-vdW-DF2": 0.45, "r²SCAN+rVV10": 0.34, "optB88-vdW": 0.55, "RPBE": 0.59, "range": "0.25 eV, 52% of their mean size (0.21 eV without RPBE)"}, "reaction_energy_eV": {"rev-vdW-DF2": -0.67, "r²SCAN+rVV10": -0.88, "optB88-vdW": -0.56, "RPBE": -0.49, "range": "0.39 eV, 60% of their mean size (0.32 eV without RPBE)", "signs": "agree"}, "rates": {"about": "By transition-state theory, at kT/h over the highest in free energy of the top and the two sides, with no tunnelling, diffusion or count of equivalent paths. Where two fragments meet, a constant is per site, and is to be multiplied by both coverages. The adsorbate's atoms vibrate harmonically on a rigid slab, with imaginary modes and those under 50 cm⁻¹ raised to that, which understates the entropy of what is loosely bound.", "°C": [200, 300, 400], "forward": {"rev-vdW-DF2_zero_point_change_to_the_top_eV": -0.13, "rev-vdW-DF2_prefactor_over_the_top_at_300_°C_per_s": "2.6e+12", "log10_rate_constant_per_s": {"rev-vdW-DF2": [8.9, 9.5, 10.0], "r²SCAN+rVV10": [10.1, 10.6, 10.9], "optB88-vdW": [7.8, 8.7, 9.3], "RPBE": [7.4, 8.3, 9.0], "range": [2.7, 2.3, 1.9], "range_without_RPBE": [2.3, 1.9, 1.6]}}, "backward": {"rev-vdW-DF2_zero_point_change_to_the_top_eV": 0.02, "rev-vdW-DF2_prefactor_over_the_top_at_300_°C_per_s": "6.6e+12", "log10_rate_constant_per_s": {"rev-vdW-DF2": [0.7, 2.8, 4.3], "r²SCAN+rVV10": [-0.3, 2.0, 3.6], "optB88-vdW": [0.8, 2.9, 4.4], "RPBE": [1.1, 3.2, 4.6], "range": [1.4, 1.2, 1.0], "range_without_RPBE": [1.1, 0.9, 0.8]}}}, "in_rev-vdW-DF2": {"apart": {"cyclo[C(CH2CH3)CH2CH2CHCH]*": "C to 1 Co (×2); C to 1 Al and 2 Co", "EtCpH*": "C to 1 Co (×2); C to 1 Al and 1 Co (×2)", "H*": "H to 2 Co"}, "along_the_path": {"before": {"eV_against_the_top_on_the_structures_mesh": -0.07, "parting_C13–H14_Å": 1.22, "bonded": "C to 1 Co (×3); C to 1 Al and 1 Co; H to 1 Co"}, "top": {"eV_against_the_top_on_the_structures_mesh": 0.0, "parting_C13–H14_Å": 1.47, "bonded": "C to 1 Co (×3); C to 1 Al and 1 Co; H to 1 Al and 1 Co"}, "after": {"eV_against_the_top_on_the_structures_mesh": -0.84, "parting_C13–H14_Å": 2.49, "bonded": "C to 1 Co (×3); C to 1 Al and 1 Co; H to 1 Al and 2 Co"}}, "at_the_top": {"bonds_to_the_slab_Å": {"C8–Co(s)": [2.15], "C9–Co(s)": [2.05], "C11–Co(s)": [2.15], "C11–Al(s)": [2.29], "C13–Co(s)": [2.09], "H14–Co(s)": [1.56], "H14–Al(s)": [2.0]}, "own_bonds_Å": {"C1–C5": 1.52, "C5–C8": 1.52, "C8–C9": 1.44, "C9–C11": 1.5, "C11–C13": 1.46, "C8–C16": 1.54, "C13–C16": 1.52}, "bader_charge_e": -0.88, "bader_charges_e": {"C1": 0.01, "C5": 0.04, "C8": -0.14, "C9": -0.2, "C11": -0.35, "C13": -0.09, "C16": 0.0}, "work_function_eV": {"clean": 5.0, "with_it": 3.72}, "d_band_centre_of_the_bonded_atoms_when_clean_eV": -0.72, "largest_move_of_a_slab_atom_Å": 0.32, "wavenumbers_cm-1": "730i 73 107 134 148 175 234 242 271 343 374 416 484 547 580 612 710 739 795 863 902 912 938 947 958 1017 1044 1049 1092 1121 1158 1189 1232 1243 1265 1281 1310 1335 1365 1379 1422 1429 1442 1738 2723 2843 2863 2873 2885 2963 2996 3007 3009 3029", "structure_Å": "C1 0.00 0.00 2.94; H2 -0.83 -0.38 3.56; H3 -0.14 -0.44 1.93; H4 0.94 -0.41 3.34; C5 0.00 1.52 2.91; H6 0.10 1.88 3.95; H7 -0.99 1.89 2.58; C8 1.10 2.20 2.11; C9 2.38 1.59 1.88; H10 2.65 0.61 2.30; C11 3.43 2.65 1.82; H12 4.43 2.43 2.20; C13 2.82 3.93 2.16; H14 3.04 5.03 1.20; H15 3.39 4.57 2.86; C16 1.38 3.65 2.56; H17 0.65 4.42 2.23; H18 1.31 3.68 3.67; Co(s) 1.49 1.72 0.05; Al(s) 4.06 1.61 -0.12; Co(s) 3.20 3.93 0.11; Al(s) 2.31 6.36 -0.10"}}, "run_times": ["a search for a fragment's poses with the learned potential PET-MAD (82 atoms): 1,138 s on 16 vCPUs (Intel Xeon).", "a search for a step's saddles with the learned potential PET-MAD (82 atoms): 477 s on 16 vCPUs (AMD EPYC).", "rev-vdW-DF2 search for a saddle and its ends in our DFT code, with the learned potential PET-MAD choosing the steps (82 atoms): 501 s on 16 vCPUs (AMD EPYC).", "rev-vdW-DF2 relaxation of a slab in our DFT code (64 atoms): 17 s on 16 vCPUs (AMD EPYC).", "rev-vdW-DF2 single point on a slab in our DFT code, with a search for lower electronic states, 3 runs (64 to 82 atoms): 11 to 507 s each on 16 vCPUs (AMD EPYC, Intel Xeon).", "r²SCAN+rVV10 single point on a slab in our DFT code, with a search for lower electronic states, 2 runs (64 to 82 atoms): 62 to 282 s each on 16 vCPUs (AMD EPYC, Intel Xeon).", "optB88-vdW single point on a slab in our DFT code, with a search for lower electronic states, 2 runs (64 to 82 atoms): 23 to 24 s each on 16 vCPUs (AMD EPYC).", "RPBE single point on a slab in our DFT code, with a search for lower electronic states, 2 runs (64 to 82 atoms): 15 to 22 s each on 16 vCPUs (AMD EPYC).", "searches for saddles and their ends with a learned potential, and not DFT (82 atoms): 15 s on one shared H100.", "rev-vdW-DF2 force constants of an adsorbate by finite differences in our DFT code, 3 runs (82 atoms): 323 to 500 s each on 16 vCPUs (AMD EPYC, Intel Xeon)."]}